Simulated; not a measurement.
{"formula": "La2MnTiO6", "space_group": "P2_1/c", "property": "altermagnetism and spin splitting", "method": {"name": "r²SCAN+U (U = 1.7 eV on Mn and 1.4 eV on Ti)", "program": "dft", "known_error": "Its classing of a given order agreed with a second analysis for all 137 antiferromagnets in our tests, so it is as sure as the calculated order and structure."}, "notes": ["These values belong to the calculated collinear order, which may well not be the real one, and another order would have others.", "The remaining notes are on the crystal's structure and ground state.", "In our tests on oxides of divalent Mn or Ni, the gap in r²SCAN with a U was mostly too narrow, by up to 1.8 eV.", "r²SCAN+U can choose the wrong magnetic order, or give one to a crystal that really has none."], "values": {"is_altermagnet": false, "largest_spin_moment_within_a_sphere_μB": 4.18, "best_other_order_less_best_altermagnet_meV_per_magnetic_atom": -1.6}, "structure": {"cell": {"a": 5.606, "b": 5.723, "c": 9.736, "beta": 125.04}, "sites": [["La", "4e", 0.259, 0.0447, 0.7492], ["Mn", "2a", 0, 0, 0], ["Ti", "2d", 0.5, 0, 0.5], ["O", "4e", 0.1718, 0.0281, 0.2621], ["O", "4e", 0.2644, 0.6944, 0.0457], ["O", "4e", 0.3576, 0.2181, 0.0502]], "relaxed_in": "r²SCAN+U (U = 1.7 eV on Mn and 1.4 eV on Ti)", "starting_structure": "a calculated one from the Materials Project"}, "ground_state": {"method": "r²SCAN+U", "program": "dft", "energy_above_hull_meV_per_atom": 0, "magnetic_order": "antiferromagnetic"}, "notes_on_the_results": {"notes": ["In the calculated order, spins are opposed in all of the Mn–Mn pairs at 5.61 Å and in half at 5.65 Å. The real crystal's pattern can be another.", "It isn't an altermagnet, since a translation takes one spin's atoms to the other's, which makes the two spins' bands the same at every k-point. Of the orders that were searched, the best altermagnet lies 1.6 meV per Mn higher. That compares the best order of each sort on the structure and k-points of the search's rougher runs, and so leaves out what each gains by relaxing."]}}